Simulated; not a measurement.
{"formula": "Ta2Ni3Ir3", "space_group": "Pmmm", "property": "Bader charges", "method": {"name": "r²SCAN, with Bader's analysis of the density", "program": "our DFT code", "known_error": "In our tests on over 100 crystals, our DFT code's and VASP's mean charges of an element differed by 0.01 e in the median, and by about 0.3 e at most, in perchlorates, where our DFT code's match a calculation with all the electrons."}, "notes": ["Sites are numbered by element in the order of the structure's list, and are given only where an element's atoms differ by 0.05 e or more.", "A Bader charge is not an oxidation state: in a salt it's usually smaller, and in an alloy it also counts how the atoms share the space.", "Our own script averages the atoms' charges, and gives any maximum of the density on a bond between two like atoms of a non-metal or metalloid to those atoms.", "Electrons between the atoms, as in an electride, count as an atom's unless the density has a maximum there.", "The values leave out spin–orbit coupling."], "values": {"mean_charges_e": {"Ta": 1.61, "Ni": -0.15, "Ir": -0.93}, "charges_of_unlike_sites_e": {"Ni1": -0.23, "Ni2": -0.18, "Ni3": -0.02, "Ir1": -0.84, "Ir2": -0.98}, "mean_basin_volumes_Å3": {"Ta": 11.8, "Ni": 11.1, "Ir": 17.2}}, "structure": {"cell": {"a": 3.711, "b": 3.823, "c": 7.635}, "sites": [["Ta", "2q", 0, 0, 0.2451], ["Ni", "1b", 0.5, 0, 0], ["Ni", "1e", 0, 0.5, 0], ["Ni", "1g", 0, 0.5, 0.5], ["Ir", "1d", 0.5, 0, 0.5], ["Ir", "2t", 0.5, 0.5, 0.2416]], "relaxed_in": "r²SCAN", "starting_structure": "a calculated one from the Alexandria database"}, "ground_state": {"method": "r²SCAN", "program": "our DFT code", "energy_above_hull_meV_per_atom": 33, "magnetic_order": "none"}, "run_times": {"this_property": ["Our DFT code, r²SCAN single point with Bader charges (8 atoms, 800 k-points): 46 s on 4 vCPUs (AMD EPYC)."]}}